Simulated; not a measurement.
{"formula": "Li2NpF8", "space_group": "I4/mmm", "property": "orbital make-up of the electronic states", "method": {"name": "r²SCAN+U (U = 1 eV on Np), with Löwdin's projections of the states", "program": "dft", "known_error": "We haven't tested it with a U on an f shell, and without a U another choice of orbitals often changes a share by 10 to 60% of itself, and typically moves a centre by 0.1 eV, or by 0.3 for an early metal's d and 0.7 for a metal's p."}, "notes": ["The DFT code projects the states on free atoms' orbitals, made orthogonal by Löwdin's method, and our own script averages over energy, so counts and shares are approximate.", "A shell's centre is the mean energy of the middle 80% of its filled states, over all its element's atoms, and its marks are the means around their 10% and 90% points. Its count includes its share of the bonds, so a formally empty shell has one too.", "What a shell has below the lowest energy that is counted, as in the 2s bands of N, O and F, is left out, so its count can be short.", "Energies are from the valence-band top, and states are counted down to −12 eV. A shell may have gaps between its marks, so its centre is a mean and needn't be a level. Weight in a distant band can pull a mark far out, and the centre too.", "The U lowers the filled states of the shell that it acts on and raises the empty ones, so these figures depend on its size.", "In reality the 5f states of Np are much changed by spin–orbit coupling and by correlation, which are left out, so their figures are only a rough guide.", "The shares of the highest filled and the lowest empty state are means over any states that are degenerate with them. Those within 0.3 eV can differ, since a flatter band nearby can outweigh that state.", "The rest of the states lies in shells that aren't named, such as most elements' outer s, or in no orbital, as between the atoms. Most metals' empty p shells aren't projected on, so their neighbours' counts and shares take in part of that weight.", "The d shell of Np is wide enough to take in part of the neighbours' states, so its weight in the filled states can be too high.", "The remaining notes are on the crystal's structure and ground state.", "The ground state's moments on neptunium are the spins alone, without the orbital moments that spin–orbit coupling brings. The real moments on neptunium, and their order, may be quite different, or they may vanish.", "With spin–orbit coupling a gap in r²SCAN+U is usually too narrow, so it needn't be nearer the real one than the gap without.", "r²SCAN+U can choose the wrong magnetic order, or give one to a crystal that really has none."], "caution": "The crystal's structure or ground state is in some doubt; see the notes after the results.", "values": {"filled_shells": {"Np 6d": {"electrons_per_atom": 1.3, "centre_eV": -3.94, "lower_mark_eV": -4.4, "upper_mark_eV": -3.2}, "Np 5f": {"electrons_per_atom": 3.3, "centre_eV": -2.13, "lower_mark_eV": -3.7, "upper_mark_eV": -0.1}, "F 2p": {"electrons_per_atom": 5.4, "centre_eV": -2.43, "lower_mark_eV": -4.1, "upper_mark_eV": -1.0}}, "shares_within_0.3_eV_of_the_valence_band_top_percent": {"Np 5f": 74, "F 2p": 25, "the rest": 2}, "shares_within_0.3_eV_of_the_conduction_band_bottom_percent": {"Np 5f": 81, "F 2p": 17, "the rest": 2}, "shares_of_the_highest_filled_state_percent": {"Np 5f": 70, "F 2p": 28, "the rest": 1}, "shares_of_the_lowest_empty_state_percent": {"Np 5f": 81, "F 2p": 16, "the rest": 3}, "other_spins_edge_below_the_valence_band_top_eV": 0.59, "other_spins_edge_above_the_conduction_band_bottom_eV": 0.83, "top_and_bottom_have_opposite_spins": false}, "structure": {"cell": {"a": 5.168, "c": 10.029}, "sites": [["Li", "4d", 0, 0.5, 0.25], ["Np", "2a", 0, 0, 0], ["F", "16m", 0.2338, 0.2338, 0.1233]], "relaxed_in": "r²SCAN+U (U = 1 eV on Np)", "starting_structure": "a guess, made by putting other elements into a structure that a learned potential had relaxed, and scaling its cell"}, "ground_state": {"method": "r²SCAN+U", "program": "dft", "energy_above_hull_meV_per_atom": 145, "magnetic_order": "ferromagnetic", "kind_of_order_is_decided_in_this_method": false}, "notes_on_the_results": {"notes": ["The remaining notes are on the crystal's structure and ground state.", "The magnetic order is undecided, since the lowest states are too close to rank with confidence.", "The gap depends on the order: in r²SCAN+U and on the same k-points, another state, with opposed spins and no net moment, has a gap that is 0.10 eV wider.", "The electrons with a U may settle in several states, and this is the lowest that a search found in this cell."]}, "run_times": {"this_property": ["r²SCAN+U single point with density of states (11 atoms, 6×6×6 k-mesh, 12×12×12 k-mesh for the density of states, spin-polarised): 28 s on 16 vCPUs (Intel Xeon)."]}}